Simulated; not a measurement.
{"step": "HfCpNCl2* → HfNCl2* + (Cp)*", "abbreviations": {"Cp": "cyclopentadienyl, C5H5"}, "face": "HfN(100)", "about": "Part of a network of reactions for the thermal atomic layer deposition of HfN on itself. The slab was cut from the crystal at rev-vdW-DF2's lattice (a = 4.529 Å), and is 6.9 Å thick, with its lowest 50% of atoms held and Hf and N outermost. In rev-vdW-DF2 it had the lowest surface energy of 6 endings with the film's own formula, of 6 low-index faces that aren't polar, each in its smallest cell. In rev-vdW-DF2's tests of this slab with Cl, CO and an adatom, a finer k-mesh than the energies' moved an energy of adsorption by up to 0.02 eV (1.1%), a wider cell (where the site was the same) by 0.01 eV (0.6%), and more held layers by 0.07 eV (3.0%), where the percentages are of those energies' mean size. Its low work function can bring the program's warning of density in the vacuum, but 7.5 Å more vacuum moved the energies of NH₃, NH₂ and Br by at most 0.001 eV (0.1% of their binding). Vibrations are taken on a rigid slab, so by the reduced mass the stretch of a bond to one of its N, other than H's, can be a quarter or more too low.", "method": "Plane-wave PAW DFT in our DFT code. rev-vdW-DF2 made the structures and vibrations, from starts that learned potentials proposed, and r²SCAN+rVV10, optB88-vdW and RPBE are single points on those structures. optB88-vdW is close kin to rev-vdW-DF2, so their agreement shows little, and RPBE has no dispersion, so it binds large fragments too weakly. A star marks what is adsorbed. Each fragment is alone in its cell on a clean face, where a film that grows is crowded and rough. Energies are electronic, with no zero-point energy unless they say so. The slab is Hf40N40, with its lowest 40 atoms held, in a cell of 1.03 nm² by 27.5 Å, with a dipole correction. Its k-mesh is 2×2 shifted for structures and 3×3 for energies, which are extrapolated from a Gaussian smearing of 0.2 eV. Each energy had a search for lower electronic states. rev-vdW-DF2's also tested for a magnet, and the other methods have spin only where it found one. Wavenumbers are with the slab held still, so by the reduced mass the stretch of a bond to one of its atoms is too low, by up to about half where that atom is much the lighter. Reactants and products are each at their lowest found, and apart, from runs that aren't among those timed here. Atoms count as bonded within 1.22 times the sum of their covalent radii plus 0.1 Å, and hollows of different stacking aren't told apart.", "search": "The learned potential PET-MAD began 32 scans, and refined the lowest, which it also tried at 24 other places. Another learned potential climbed from 32 copies of the lowest tops. DFT tried 3 of the lowest paths, and a lower one may exist. Moves between sites and conformers are taken to be faster than the step. One calculator jumped between all these structures, which is the likely cause of any warning on its trajectory's energy.", "known_errors": ["Against 15 barriers of small molecules on Ru, Rh, Ir and NiAl, derived from measurements (three are those of functionals that match molecular beams, one of them RPBE), the mean absolute error was 0.41 eV (46% of the mean size) in rev-vdW-DF2, 0.50 (55%) in r²SCAN+rVV10, 0.35 (39%) in optB88-vdW and 0.16 (18%) in RPBE. On average rev-vdW-DF2 put the 7 from the gas 0.56 eV (77%) too low, the 5 splittings on the surface 0.29 eV (31%) too low and the 3 recombinations 0.28 eV (22%) too high. In rev-vdW-DF2, 29 differences between them of over 0.2 eV (0.87 on average) were 58% off, and 86% had the right sign. So rev-vdW-DF2 missed our pass mark (0.2 eV and 25%, with differences under 50% off and 85% right in sign). RPBE met it. Trends between faces are barely tested. No measured case had a halogen, a precursor or a large ligand, or was on Mo or a silicide.", "In all 26 whole reactions that were checked against tabulated enthalpies (of metal halides, carbonyls and RuO₄), all four methods put the way from the gaseous precursor to the film too far uphill, by a mean 1.6 to 1.9 eV a molecule (47% to 57% of the mean size). Their spread doesn't show this error, and how it's shared among the steps is unknown.", "A random 162 steps were searched again on PET-MAD alone, about three times as hard and from another seed. In rev-vdW-DF2 its top was over 0.1 eV lower (about 14% of a typical barrier) in 24, and that much higher in 11. Only 10 of the lower ones were converged saddles that lead to the products, and those were at most 0.5 eV lower.", "As a test of the program alone, VASP made r²SCAN+rVV10 single points on the same structures for 1099 steps of smaller fragments without spin. Its barriers differed from our DFT code's by a mean 0.004 eV (0.6% of their mean size), and by at most 0.03."], "outcome": "The top is a saddle that was converged on DFT's forces, with a negative curvature along its mode. DFT relaxations from its two sides gave the structures before and after it. Those could stop at 0.05 eV/Å, so either may be a shelf and no true minimum. The saddle's mode hardly changes the reacting Hf–C distance, so it's mainly another motion, such as a turn, a slide or an approach to the slab.", "top_above_the_reactants_eV": {"r²SCAN+rVV10": 2.0, "optB88-vdW": 1.74, "RPBE": 1.57}, "reaction_energy_eV": {"r²SCAN+rVV10": -0.15, "optB88-vdW": -0.2, "RPBE": -0.06, "signs": "agree"}, "rates": {"about": "By transition-state theory, at kT/h over the highest in free energy of the top and the two sides, with no tunnelling, diffusion or count of equivalent paths. Where two fragments meet, a constant is per site, and is to be multiplied by both coverages. The adsorbate's atoms vibrate harmonically on a rigid slab, with imaginary modes and those under 50 cm⁻¹ raised to that, which understates the entropy of what is loosely bound.", "°C": [200, 300, 400], "forward": {"rev-vdW-DF2_zero_point_change_to_the_top_eV": -0.08, "rev-vdW-DF2_prefactor_over_the_top_at_300_°C_per_s": "7.1e+13", "log10_rate_constant_per_s": {"rev-vdW-DF2": [-4.9, -1.6, 0.8], "r²SCAN+rVV10": [-6.6, -3.0, -0.4], "optB88-vdW": [-3.9, -0.7, 1.5], "RPBE": [-2.1, 0.8, 2.8], "range": [4.5, 3.8, 3.2], "range_without_RPBE": [2.7, 2.3, 1.9]}}, "backward": {"rev-vdW-DF2_zero_point_change_to_the_top_eV": -0.02, "rev-vdW-DF2_prefactor_over_the_top_at_300_°C_per_s": "1.5e+13", "log10_rate_constant_per_s": {"rev-vdW-DF2": [-8.0, -4.3, -1.7], "r²SCAN+rVV10": [-9.5, -5.5, -2.7], "optB88-vdW": [-7.2, -3.6, -1.1], "RPBE": [-3.9, -0.9, 1.2], "range": [5.6, 4.6, 3.9], "range_without_RPBE": [2.3, 1.9, 1.6]}}}, "in_rev-vdW-DF2": {"apart": {"HfCpNCl2*": "Hf to 4 Hf and 1 N; C to 1 Hf; Cl to 1 Hf (×2); N to 1 Hf", "HfNCl2*": "Hf to 4 Hf and 1 N; Cl to 1 Hf (×2); N to 1 Hf", "(Cp)*": "C to 1 Hf (×2)"}, "along_the_path": {"before": {"eV_against_the_top_on_the_structures_mesh": -1.74, "parting_Hf1–C8_Å": 2.58, "bonded": "Hf to 1 Hf; Cl to 1 Hf (×2); N to 1 Hf"}, "top": {"eV_against_the_top_on_the_structures_mesh": 0.0, "parting_Hf1–C8_Å": 2.41, "bonded": "Hf to 2 Hf; Cl to 1 Hf (×2); N to 1 Hf"}, "after": {"eV_against_the_top_on_the_structures_mesh": -1.09, "parting_Hf1–C8_Å": 3.94, "bonded": "Hf to 4 Hf and 1 N; C to 1 Hf (×2); Cl to 1 Hf (×2); N to 1 Hf"}}, "at_the_top": {"bonds_to_the_slab_Å": {"Hf1–Hf(s)": [3.21, 3.77], "Cl12–Hf(s)": [2.95], "Cl13–Hf(s)": [2.67], "N14–Hf(s)": [1.98]}, "own_bonds_Å": {"C2–C4": 1.44, "C4–C6": 1.39, "Hf1–C8": 2.41, "C6–C8": 1.45, "C2–C10": 1.4, "C8–C10": 1.44, "Hf1–Cl12": 2.55, "Hf1–Cl13": 2.54}, "bader_charge_e": -1.54, "bader_charges_e": {"Hf1": 1.99, "C2": -0.14, "C4": -0.09, "C6": -0.11, "C8": -0.32, "C10": -0.02, "Cl12": -0.73, "Cl13": -0.75, "N14": -1.41}, "work_function_eV": {"clean": 2.87, "with_it": 3.31}, "d_band_centre_of_the_bonded_atoms_when_clean_eV": 1.44, "largest_move_of_a_slab_atom_Å": 0.24, "wavenumbers_cm-1": "48i 30 42 48 59 85 90 91 103 144 153 185 222 242 259 278 547 602 610 647 673 734 809 810 845 859 865 960 982 1021 1037 1095 1219 1301 1354 1393 1434 2985 3018 3029 3135 3138", "structure_Å": "Hf1 0.00 0.00 3.07; C2 -3.65 -0.70 2.89; H3 -4.61 -0.45 2.41; C4 -3.02 -1.99 2.91; H5 -3.41 -2.90 2.43; C6 -1.98 -1.97 3.83; H7 -1.37 -2.82 4.13; C8 -1.90 -0.63 4.40; H9 -1.51 -0.43 5.40; C10 -2.99 0.12 3.81; H11 -3.23 1.15 4.04; Cl12 2.19 1.29 2.85; Cl13 1.03 -2.26 2.52; N14 -0.92 1.22 2.05; Hf(s) 0.27 -2.12 -0.04; Hf(s) -0.79 0.92 0.10; Hf(s) 2.28 1.91 -0.04"}}, "run_times": ["a search for a fragment's poses with the learned potential PET-MAD (94 atoms): 858 s on 16 vCPUs (Intel Xeon).", "a search for a step's saddles with the learned potential PET-MAD (94 atoms): 2,158 s on 16 vCPUs (AMD EPYC).", "rev-vdW-DF2 search for a saddle and its ends in our DFT code, with the learned potential PET-MAD choosing the steps (94 atoms): 3,635 s on 16 vCPUs (AMD EPYC).", "rev-vdW-DF2 relaxation of a slab in our DFT code (80 atoms): 41 s on 16 vCPUs (AMD EPYC).", "rev-vdW-DF2 single point on a slab in our DFT code, with a search for lower electronic states, 3 runs (80 to 94 atoms): 36 to 2,113 s each on 16 vCPUs (AMD EPYC, Intel Xeon).", "r²SCAN+rVV10 single point on a slab in our DFT code, with a search for lower electronic states, 2 runs (80 to 94 atoms): 328 to 596 s each on 16 vCPUs (Intel Xeon).", "optB88-vdW single point on a slab in our DFT code, with a search for lower electronic states, 2 runs (80 to 94 atoms): 99 to 195 s each on 16 vCPUs (Intel Xeon).", "RPBE single point on a slab in our DFT code, with a search for lower electronic states, 2 runs (80 to 94 atoms): 116 to 129 s each on 16 vCPUs (Intel Xeon).", "searches for saddles and their ends with a learned potential, and not DFT (94 atoms): 28 s on one shared H100.", "rev-vdW-DF2 force constants of an adsorbate by finite differences in our DFT code, 3 runs (94 atoms): 626 to 696 s each on 16 vCPUs (AMD EPYC)."]}